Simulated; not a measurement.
{"material": "amorphous TiO₂", "defect": "Tl in place of Ti", "method": "These results are calculated by density functional theory, in the hybrid HSE06 unless a key names another functional. The film is modelled by 6 periodic cells, with no surface, which were chosen from 8 for a low energy and a wide gap. First the learned potential PET-MAD-S 1.6 quenched them from the melt at about 50 K/ps, with springs to keep hot anions from pairing. r²SCAN then aged each by keeping whichever of over 100 local disturbances lowered it, and r²SCAN+rVV10 relaxed it to zero stress. Plain r²SCAN then relaxed its atoms once more. Each site is a random Ti atom of a cell. The film only relaxes about the defect, and isn't melted or annealed with it, so an impurity that was there during growth may be bonded otherwise. Our plane-wave PAW DFT code relaxed each charge at fixed volume and spin, first in r²SCAN (500 eV) from distorted starts and from the neighbouring charges' structures, and then in HSE06 (450 eV) from the best of those, at Γ. Spin–orbit coupling and zero-point motion are left out. Charged cells have Kumagai and Oba's correction, and vertical levels that of Gake et al., both in our own code, with the film's dielectric constants from perturbation theory in r²SCAN, at Γ in one to three of its cells.", "known_error": "In our tests, mostly on vacancies, H and main-group guests in oxides and nitrides, a site's thermodynamic level in HSE06 moved by 0.05 eV in VASP at the same structures (root mean square), by 0.2 in a cell four times as large, and by 0.2 with 60% more starts, which moved a mean of six sites by 0.1. Most hardly moved, and a few by 1 eV or more. Those starts moved HSE06's vertical levels by 0.4 eV, and formation energies in both HSE06 and r²SCAN by 0.2, apart from two sites in Si₃N₄. Where we compared them, HSE06's gaps of such cells lay from about 1.5 eV under measured ones (SiO₂ and AlN) to about 1 over (Nb₂O₅), so whether a level near an edge is in a real film's gap isn't settled.", "check_against_measurements": "In HSE06, eleven vertical levels in amorphous oxides were 0.9 eV from measured absorption, photoemission and detrapping energies (root mean square), which misses our bar of 0.6, though an absorption also has the attraction that these leave out. The error in a change was 1.2 eV, against 2.1 for predicting none. HSE06's thermodynamic levels in two silicate glasses failed against redox potentials in melts: under 80% of pairs were in order, and changes were worse than predicting none. A melt compensates each charge and these cells don't, and the errors follow the defect's charge, by about 1 eV for each unit.", "definitions": "A level is the Fermi level at which two relaxed charges are equal in energy, whatever barrier lies between them. A vertical level keeps the atoms of its first charge, and has no attraction between electron and hole. Each method's edges are its own highest filled and lowest empty levels of the same cell with nothing added. They can be tail states, and they and the film's own traps can lie on the miscoordinated atoms that a fast quench leaves. U is the level at which a charge gains an electron less that at which it loses one. It is given only at sites where every carrier is on or beside the defect, and the spin on the Tl changes in both steps with no bond between anions made or broken, so its mean needn't be the difference of the mean levels. A carrier counts as spread if under about half of it lies in a sphere of 15 atoms' volume. So small a cell can't hold a shallow, hydrogen-like state. A state with no unpaired electron is spin-restricted. Each method has its own state of each charge, which is the lowest that it found, except that one with a spread carrier has to be 0.7 eV lower to count, and one with a carrier trapped elsewhere 0.5 eV. Charges that weren't tried can be lower, as the film itself can trap further carriers. A bond is any contact within 0.45 Å of the covalent radii's sum that no third atom bridges at over 80°. Formation energies have the Fermi level at the method's own valence edge, and exchange atoms with hcp Tl and ω-Ti. They leave out what the glass itself gained, where undoing the defect shows a gain. If the Tl held all the change, its formal valence would be the charge plus 4. An atom's spin or share is that in its Voronoi cell.", "charges_tried": ["0", "−1", "−2", "−3"], "site": "6 of 6", "place_angstrom": [8.13, 3.26, 5.85], "bonds_of_the_Ti_that_was_there_in_r2scan": "O at 1.82, O at 1.87, O at 1.91, O at 1.94, O at 2.12, O at 2.21 Å", "the_host_cells_atoms_by_number_of_bonds_in_r2scan": {"O": {"2": 15, "3": 45, "4": 12}, "Ti": {"5": 8, "6": 23, "7": 5}}, "structure_before_relaxing_made_from_the_r2scan_host": {"lattice_angstrom": [[10.582, -0.169, -0.152], [-0.168, 10.951, 0.12], [-0.153, 0.122, 10.548]], "positions_angstrom": {"O1": [-0.01, 3.15, 8.22], "O2": [9.37, 5.27, 8.88], "O3": [4.66, -0.02, 1.69], "O4": [3.52, 3.83, 6.7], "O5": [1.16, 2.45, 2.52], "O6": [7.96, 3.39, 7.78], "O7": [9.93, 7.89, 6.51], "O8": [0.43, 7.26, 8.75], "O9": [1.83, 9.92, 9.15], "O10": [1.32, 9.81, 6.56], "O11": [4.61, 10.17, 10.16], "O12": [5.74, 5.97, 4.16], "O13": [5.62, 3.78, 8.56], "O14": [8.03, 3.57, 0.27], "O15": [0.67, 0.61, 4.63], "O16": [9.16, 1.46, 3.09], "O17": [7.42, 1.65, 5.21], "O18": [1.47, 5.74, 0.22], "O19": [4.72, 2.76, 0.78], "O20": [10.18, -0.33, 0.87], "O21": [1.76, 2.77, 5.14], "O22": [5.36, 8.09, 8.54], "O23": [0.26, 4.29, 3.61], "O24": [9.64, 9.71, 8.53], "O25": [5.68, 10.99, 4.35], "O26": [4.63, 3.5, 3.89], "O27": [6.1, 4.71, 1.46], "O28": [6.47, 1.17, 0.17], "O29": [2.71, 4.11, 1.88], "O30": [10.23, 8.82, 3.35], "O31": [8.55, 1.42, 9.38], "O32": [7.33, 10.29, 2.22], "O33": [3.77, 10.02, 7.43], "O34": [6.11, 7.77, 0.71], "O35": [7.59, 6.44, 2.45], "O36": [2.42, 8.8, 2.45], "O37": [0.41, 1.0, 9.59], "O38": [1.6, 11.02, 2.26], "O39": [7.51, 7.66, 5.13], "O40": [1.88, 4.78, 8.23], "O41": [8.64, 7.13, 0.03], "O42": [3.81, 5.35, 9.89], "O43": [2.73, 7.62, 7.74], "O44": [9.64, 6.5, 4.27], "O45": [8.19, 5.31, 6.35], "O46": [0.36, 5.3, 6.32], "O47": [4.0, 1.53, 8.75], "O48": [7.36, 9.68, 10.12], "O49": [9.75, 5.23, 1.09], "O50": [1.84, 1.57, 7.21], "O51": [6.51, 9.68, 6.74], "O52": [2.88, 5.04, 4.55], "O53": [3.11, 10.13, 4.9], "O54": [6.7, 5.86, 9.69], "O55": [5.56, 5.92, 6.8], "O56": [6.58, 1.99, 2.82], "O57": [8.51, 10.13, 4.84], "O58": [3.34, 1.38, 3.77], "O59": [4.65, 8.32, 5.73], "O60": [1.79, 7.45, 5.09], "O61": [7.66, 7.31, 7.89], "O62": [5.93, 3.48, 5.94], "O63": [0.57, 8.12, 0.8], "O64": [5.29, 8.68, 2.81], "O65": [2.96, 7.82, 10.3], "O66": [0.15, 3.09, 0.41], "O67": [2.66, 1.29, 0.13], "O68": [7.97, 4.11, 4.16], "O69": [9.87, 2.75, 5.64], "O70": [4.68, 1.25, 6.09], "O71": [1.31, 6.26, 2.64], "O72": [4.0, 6.35, 1.9], "Ti73": [6.78, 5.05, 8.0], "Ti74": [7.83, 5.43, 0.76], "Ti75": [2.17, 0.76, 5.47], "Ti76": [6.95, 7.91, 9.56], "Ti77": [10.16, 6.58, 10.28], "Ti78": [2.37, 7.3, 1.41], "Ti79": [5.65, 1.98, 4.56], "Ti80": [6.58, 2.72, 1.18], "Ti81": [0.74, 4.36, 1.75], "Ti82": [4.63, 4.91, 5.28], "Ti83": [11.09, 9.3, 1.92], "Ti84": [7.84, 5.87, 4.22], "Ti85": [0.95, 1.36, 0.87], "Ti86": [4.27, 4.63, 0.94], "Ti87": [-0.04, 2.32, 4.13], "Ti88": [3.79, 9.01, 8.99], "Ti89": [0.86, 6.01, 4.39], "Ti90": [5.02, 10.27, 5.98], "Ti91": [7.78, 0.33, 3.63], "Ti92": [4.69, 2.73, 7.41], "Ti93": [9.2, 3.14, 9.23], "Ti94": [3.24, 10.59, 3.04], "Ti95": [9.7, 6.07, 7.18], "Ti96": [6.29, 7.83, 6.63], "Ti97": [2.78, 3.29, 3.62], "Ti98": [9.21, 8.47, 4.88], "Ti99": [4.68, 1.02, -0.04], "Ti100": [2.35, 6.23, 9.11], "Ti101": [1.21, 3.59, 6.98], "Ti102": [0.48, 9.05, 8.02], "Ti103": [9.09, -0.21, 9.76], "Ti104": [2.06, 0.79, 8.9], "Ti105": [2.75, 8.54, 6.1], "Ti106": [5.65, 6.99, 2.47], "Ti107": [5.99, 9.63, 1.24], "Tl108": [8.13, 3.26, 5.85]}}, "gap_in_hse06_ev": 4.19, "gap_in_r2scan_ev": 2.93, "levels": [{"charges": "0/−1", "above_valence_edge_in_hse06_ev": 1.34, "below_conduction_edge_in_hse06_ev": 2.84, "above_valence_edge_in_r2scan_ev": 0.82, "notes_on_hse06": ["Here the spin changes on the atoms beside the Tl, and hardly on the Tl itself."]}, {"charges": "−1/−2", "above_valence_edge_in_hse06_ev": 3.32, "below_conduction_edge_in_hse06_ev": 0.87, "above_valence_edge_in_r2scan_ev": 2.44}, {"charges": "−2/−3", "above_valence_edge_in_hse06_ev": 1.68, "below_conduction_edge_in_hse06_ev": 2.5, "above_valence_edge_in_r2scan_ev": 0.96}, {"charges": "−1/−3", "above_valence_edge_in_hse06_ev": 2.5, "below_conduction_edge_in_hse06_ev": 1.69, "above_valence_edge_in_r2scan_ev": 1.7}], "vertical_levels": [{"from_charge": "0", "to_charge": "−1", "above_valence_edge_in_hse06_ev": 2.82, "below_conduction_edge_in_hse06_ev": 1.36}, {"from_charge": "−1", "to_charge": "0", "above_valence_edge_in_hse06_ev": 0.16, "below_conduction_edge_in_hse06_ev": 4.03}, {"from_charge": "−2", "to_charge": "−1", "above_valence_edge_in_hse06_ev": 1.77, "below_conduction_edge_in_hse06_ev": 2.41}, {"from_charge": "−2", "to_charge": "−3", "above_valence_edge_in_hse06_ev": 3.6, "below_conduction_edge_in_hse06_ev": 0.58}, {"from_charge": "−3", "to_charge": "−2", "above_valence_edge_in_hse06_ev": 0.51, "below_conduction_edge_in_hse06_ev": 3.67}], "u_by_charge_in_hse06_ev": {"−2": -1.63}, "states_in_hse06": [{"charge": "0", "unpaired_electrons": 1, "carriers": "on or beside the defect", "lowest_of_the_charges_tried_at_fermi_levels": "below 1.34 eV", "formation_energy_in_r2scan_ev": 8.87, "bonds_of_the_added_Tl": "O at 2.10, O at 2.12, O at 2.15, O at 2.22, O at 2.32 Å", "atoms_with_most_spin": [{"atom": "O6", "spin": 0.66, "from_the_added_atom_angstrom": 2.2, "bonds": "Ti at 1.98, Ti at 2.11, Tl at 2.22 Å"}, {"atom": "O45", "spin": 0.34, "from_the_added_atom_angstrom": 2.3, "bonds": "Ti at 1.94, Ti at 2.04, Tl at 2.32 Å"}], "other_minima": [{"uncorrected_energy_over_this_in_hse06_ev": -0.13, "unpaired_electrons": 1, "carriers": "some trapped elsewhere in the film"}, {"uncorrected_energy_over_this_in_hse06_ev": 0.3, "unpaired_electrons": 1, "carriers": "some trapped elsewhere in the film"}], "unpaired_electrons_tried_in_either_method": [1], "starts": {"HSE06": 3, "r²SCAN": 11}, "largest_force_ev_per_angstrom": 0.026, "relaxed_positions_of_atoms_that_moved_over_0.15_angstrom": {"O2": [9.53, 5.22, 9.2], "O3": [4.71, 0.1, 1.57], "O4": [3.0, 3.66, 7.22], "O6": [7.89, 3.54, 8.05], "O7": [10.01, 7.65, 6.61], "O8": [0.35, 7.4, 8.97], "O10": [1.22, 9.66, 6.5], "O12": [5.71, 6.26, 3.96], "O13": [5.54, 3.82, 8.37], "O15": [0.85, 0.55, 4.5], "O16": [9.16, 1.42, 3.3], "O17": [7.13, 1.42, 5.23], "O19": [4.82, 2.78, 0.6], "O20": [10.33, -0.31, 0.97], "O21": [1.94, 2.7, 5.09], "O24": [9.63, 9.85, 8.46], "O25": [5.44, 10.89, 4.23], "O26": [4.78, 3.58, 3.54], "O30": [10.39, 8.88, 3.54], "O34": [6.09, 8.02, 0.65], "O35": [7.5, 6.57, 2.27], "O38": [1.89, 10.95, 2.24], "O40": [1.28, 5.26, 8.12], "O42": [3.65, 5.25, 9.81], "O45": [8.43, 5.22, 6.86], "O46": [0.32, 5.11, 6.06], "O49": [9.74, 5.27, 1.24], "O50": [1.69, 1.36, 7.16], "O52": [3.11, 4.9, 4.64], "O55": [5.72, 5.9, 6.61], "O58": [3.59, 1.44, 3.72], "O60": [1.82, 7.3, 5.14], "O62": [5.53, 3.39, 5.79], "O63": [0.58, 8.13, 1.02], "O64": [5.05, 8.88, 2.69], "O68": [7.73, 4.39, 4.22], "O69": [10.19, 2.5, 5.67], "O70": [4.47, 1.22, 6.07], "O71": [1.43, 6.16, 2.7], "O72": [4.07, 6.37, 1.75], "Ti77": [10.14, 6.64, 10.49], "Ti79": [5.43, 1.94, 4.4], "Ti82": [4.85, 4.97, 4.96], "Ti83": [11.22, 9.36, 2.1], "Ti84": [7.74, 6.09, 4.02], "Ti85": [1.15, 1.28, 0.97], "Ti87": [0.1, 2.22, 4.12], "Ti89": [0.71, 6.01, 4.42], "Ti91": [7.79, 0.3, 3.78], "Ti92": [4.48, 2.76, 7.37], "Ti93": [9.44, 3.2, 9.45], "Ti94": [3.62, 10.32, 3.04], "Ti95": [10.15, 5.88, 7.49], "Ti97": [2.93, 3.24, 3.55], "Ti98": [9.33, 8.43, 5.01], "Ti103": [9.24, -0.1, 9.79], "Ti106": [5.58, 7.24, 2.3], "Ti107": [6.13, 9.92, 1.09], "Tl108": [8.2, 3.12, 5.89]}}, {"charge": "−1", "unpaired_electrons": 0, "lowest_of_the_charges_tried_at_fermi_levels": "above 1.34 eV and below 2.50 eV", "formation_energy_in_r2scan_ev": 9.7, "correction_included_in_hse06_ev": -0.05, "bonds_of_the_added_Tl": "O at 2.11, O at 2.14, O at 2.16, O at 2.18, O at 2.34 Å", "other_minima": [{"uncorrected_energy_over_this_in_hse06_ev": 0.63, "unpaired_electrons": 0}], "unpaired_electrons_tried_in_either_method": [0], "starts": {"HSE06": 3, "r²SCAN": 10}, "largest_force_ev_per_angstrom": 0.015, "relaxed_positions_of_atoms_that_moved_over_0.15_angstrom": {"O2": [9.5, 5.24, 9.17], "O3": [4.72, 0.09, 1.58], "O4": [2.98, 3.65, 7.24], "O6": [7.86, 3.44, 8.14], "O7": [10.03, 7.73, 6.56], "O8": [0.34, 7.42, 8.95], "O12": [5.71, 6.24, 3.98], "O13": [5.46, 3.85, 8.39], "O15": [0.84, 0.56, 4.5], "O16": [9.16, 1.45, 3.28], "O17": [7.16, 1.48, 5.23], "O19": [4.8, 2.79, 0.62], "O20": [10.34, -0.31, 1.0], "O21": [1.94, 2.7, 5.1], "O24": [9.65, 9.86, 8.45], "O25": [5.47, 10.91, 4.25], "O26": [4.79, 3.58, 3.58], "O30": [10.38, 8.88, 3.52], "O31": [8.65, 1.44, 9.56], "O34": [6.1, 7.99, 0.68], "O35": [7.5, 6.54, 2.32], "O38": [1.89, 10.96, 2.24], "O40": [1.26, 5.24, 8.13], "O42": [3.62, 5.26, 9.81], "O45": [8.47, 5.37, 6.77], "O46": [0.36, 5.12, 6.04], "O50": [1.69, 1.36, 7.18], "O52": [3.11, 4.91, 4.66], "O55": [5.78, 5.9, 6.64], "O58": [3.59, 1.44, 3.71], "O61": [7.66, 7.59, 7.93], "O62": [5.52, 3.39, 5.84], "O63": [0.57, 8.14, 1.01], "O64": [5.06, 8.87, 2.71], "O68": [7.72, 4.36, 4.27], "O69": [10.18, 2.52, 5.68], "O70": [4.47, 1.21, 6.07], "O71": [1.43, 6.17, 2.69], "O72": [4.06, 6.38, 1.76], "Ti77": [10.13, 6.62, 10.44], "Ti79": [5.45, 1.95, 4.43], "Ti82": [4.85, 4.97, 4.99], "Ti83": [11.23, 9.35, 2.09], "Ti84": [7.75, 6.06, 4.09], "Ti85": [1.13, 1.31, 0.96], "Ti87": [0.09, 2.25, 4.13], "Ti92": [4.46, 2.75, 7.38], "Ti93": [9.31, 3.22, 9.37], "Ti94": [3.58, 10.35, 3.03], "Ti95": [10.07, 5.92, 7.4], "Ti97": [2.92, 3.23, 3.57], "Ti103": [9.25, -0.14, 9.83], "Ti106": [5.57, 7.22, 2.33], "Ti107": [6.12, 9.89, 1.12], "Tl108": [8.21, 3.16, 6.03]}}, {"charge": "−2", "unpaired_electrons": 1, "carriers": "on or beside the defect", "formation_energy_in_r2scan_ev": 12.13, "correction_included_in_hse06_ev": -0.07, "bonds_of_the_added_Tl": "O at 2.19, O at 2.29, O at 2.34, O at 2.47 Å", "atoms_with_most_spin": [{"atom": "Tl108", "spin": 0.43}, {"atom": "O69", "spin": 0.15, "from_the_added_atom_angstrom": 2.2, "bonds": "Ti at 1.83, Ti at 1.98, Tl at 2.19 Å"}], "unpaired_electrons_tried_in_either_method": [1], "starts": {"HSE06": 2, "r²SCAN": 14}, "largest_force_ev_per_angstrom": 0.039, "relaxed_positions_of_atoms_that_moved_over_0.15_angstrom": {"O4": [3.65, 3.89, 6.64], "O6": [7.91, 3.57, 8.14], "O9": [1.96, 10.0, 9.12], "O10": [1.47, 9.95, 6.58], "O13": [5.57, 3.86, 8.42], "O14": [8.03, 3.57, 0.44], "O16": [9.1, 1.46, 3.29], "O17": [6.22, 1.25, 7.46], "O21": [1.91, 2.7, 5.15], "O23": [0.54, 4.29, 3.63], "O24": [9.86, 9.79, 8.43], "O25": [6.07, 11.37, 4.85], "O26": [4.46, 3.68, 3.75], "O33": [3.98, 9.97, 7.38], "O38": [1.43, 11.02, 2.32], "O48": [7.54, 9.62, 9.87], "O51": [6.62, 9.52, 6.81], "O55": [5.66, 5.8, 6.74], "O58": [3.45, 1.48, 3.51], "O59": [4.61, 7.95, 5.7], "O62": [5.8, 3.23, 5.67], "O64": [5.33, 8.54, 2.89], "O68": [8.12, 4.07, 3.98], "O69": [10.2, 2.74, 5.66], "O70": [4.18, 1.29, 5.9], "Ti73": [6.9, 5.18, 8.03], "Ti75": [2.25, 0.7, 5.6], "Ti79": [5.13, 1.98, 4.31], "Ti84": [7.92, 5.69, 4.27], "Ti89": [1.0, 6.1, 4.43], "Ti90": [5.44, 10.89, 6.62], "Ti92": [4.82, 2.65, 7.47], "Ti94": [3.08, 10.58, 2.99], "Ti97": [2.62, 3.46, 3.61], "Ti102": [0.64, 9.06, 7.94], "Ti105": [2.99, 8.6, 6.02], "Ti106": [5.71, 6.8, 2.55], "Ti107": [5.85, 9.49, 1.41], "Tl108": [8.04, 2.7, 6.03]}}, {"charge": "−3", "unpaired_electrons": 0, "carriers": "on or beside the defect", "lowest_of_the_charges_tried_at_fermi_levels": "above 2.50 eV", "formation_energy_in_r2scan_ev": 13.09, "correction_included_in_hse06_ev": -0.26, "bonds_of_the_added_Tl": "O at 2.54 Å", "unpaired_electrons_tried_in_either_method": [0, 2], "starts": {"HSE06": 2, "r²SCAN": 25}, "largest_force_ev_per_angstrom": 0.015, "relaxed_positions_of_atoms_that_moved_over_0.15_angstrom": {"O1": [-0.05, 3.21, 8.37], "O2": [9.55, 5.73, 8.51], "O4": [3.71, 3.87, 6.63], "O6": [8.05, 3.64, 8.28], "O8": [0.73, 7.54, 8.84], "O9": [1.94, 10.05, 9.09], "O10": [1.43, 9.91, 6.58], "O12": [5.89, 5.86, 4.06], "O13": [5.65, 3.84, 8.4], "O14": [8.05, 3.48, 0.44], "O16": [9.08, 1.52, 3.32], "O17": [6.17, 1.16, 7.48], "O23": [0.44, 4.28, 3.61], "O25": [6.06, 11.34, 4.83], "O26": [4.49, 3.64, 3.71], "O28": [6.44, 1.32, 0.25], "O31": [8.5, 1.24, 9.47], "O33": [3.94, 9.95, 7.35], "O35": [7.62, 6.75, 2.44], "O43": [2.87, 7.67, 7.71], "O44": [9.63, 6.46, 4.48], "O45": [8.12, 5.19, 6.12], "O47": [3.91, 1.64, 8.84], "O49": [9.82, 5.22, 0.91], "O51": [6.6, 9.5, 6.79], "O54": [6.85, 5.77, 9.78], "O55": [5.64, 5.8, 6.7], "O57": [8.47, 10.09, 4.68], "O58": [3.49, 1.45, 3.49], "O59": [4.61, 7.99, 5.6], "O61": [7.49, 7.13, 7.83], "O62": [5.87, 3.22, 5.64], "O68": [8.17, 4.45, 2.94], "O69": [10.1, 2.79, 5.69], "O70": [4.17, 1.31, 5.91], "Ti73": [6.96, 5.1, 8.0], "Ti74": [7.97, 5.46, 1.07], "Ti76": [6.92, 7.69, 9.56], "Ti77": [10.16, 6.61, 10.04], "Ti79": [5.21, 2.01, 4.37], "Ti80": [6.55, 2.86, 1.32], "Ti82": [4.66, 4.77, 5.4], "Ti84": [7.87, 5.68, 4.12], "Ti89": [1.15, 6.01, 4.44], "Ti90": [5.39, 10.84, 6.59], "Ti91": [7.74, 0.32, 3.48], "Ti92": [4.87, 2.62, 7.43], "Ti93": [9.1, 2.96, 9.5], "Ti95": [9.6, 6.06, 6.67], "Ti96": [6.24, 7.75, 6.47], "Ti101": [0.97, 3.51, 7.01], "Ti103": [9.05, -0.39, 9.9], "Ti105": [2.98, 8.58, 6.04], "Tl108": [8.73, 0.95, 6.77]}}]}